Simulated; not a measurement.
{"formula": "Sr2CuAl7", "space_group": "P-4m2", "property": "electric field gradients and quadrupole couplings", "method": {"name": "r²SCAN", "program": "dft", "known_error": "In our tests on 74 crystals, 83 quadrupole couplings of various elements lay typically 10% from the measured ones, and within 25% four times in five, though small ones can be far off."}, "notes": ["The gradients are for atoms at rest. Vzz is the tensor's principal value of largest size. A coupling is the size of eQVzz/h, for the isotope's tabulated quadrupole moment Q (Stone, IAEA, INDC(NDS)-0833, 2021). A site's number counts its element's sites in the structure's order."], "caution": "Some of these results are doubtful; see the notes after them.", "values": {"sites": {"Sr": {"Vzz_1e21_V_per_m2": 1.62, "asymmetry": 0.87, "isotope": "87Sr", "quadrupole_coupling_size_MHz": 11.9, "highest_NQR_line_MHz": 1.86}, "Cu": {"Vzz_1e21_V_per_m2": -1.92, "asymmetry": 0.0, "Vzz_axis": "along c", "isotope": "63Cu", "quadrupole_coupling_size_MHz": 10.2, "highest_NQR_line_MHz": 5.1}, "Al1": {"Vzz_1e21_V_per_m2": -1.67, "asymmetry": 0.0, "isotope": "27Al", "quadrupole_coupling_size_MHz": 5.93, "highest_NQR_line_MHz": 1.78}, "Al2": {"Vzz_1e21_V_per_m2": -1.73, "asymmetry": 0.0, "isotope": "27Al", "quadrupole_coupling_size_MHz": 6.12, "highest_NQR_line_MHz": 1.84}, "Al3": {"Vzz_1e21_V_per_m2": -1.86, "asymmetry": 0.0, "isotope": "27Al", "quadrupole_coupling_size_MHz": 6.58, "highest_NQR_line_MHz": 1.97}, "Al4": {"Vzz_1e21_V_per_m2": -1.14, "asymmetry": 0.12, "isotope": "27Al", "quadrupole_coupling_size_MHz": 4.04, "highest_NQR_line_MHz": 1.21}, "Al5": {"Vzz_1e21_V_per_m2": 0.39, "asymmetry": 0.75, "isotope": "27Al", "quadrupole_coupling_size_MHz": 1.39, "highest_NQR_line_MHz": 0.383}}}, "structure": {"cell": {"a": 4.338, "c": 11.341}, "sites": [["Sr", "2g", 0, 0.5, 0.2431], ["Cu", "1a", 0, 0, 0], ["Al", "1b", 0.5, 0.5, 0], ["Al", "1c", 0.5, 0.5, 0.5], ["Al", "1d", 0, 0, 0.5], ["Al", "2g", 0, 0.5, 0.6404], ["Al", "2g", 0, 0.5, 0.8747]], "relaxed_in": "r²SCAN", "starting_structure": "a calculated one from the Alexandria database"}, "ground_state": {"method": "r²SCAN", "program": "dft", "energy_above_hull_meV_per_atom": 43, "magnetic_order": "none"}, "notes_on_the_results": {"notes": ["By Löwdin's projections, Cu's d orbitals hold 9.72 electrons, and dxy + dx²−y² − (dxz + dyz)/2 − dz² is +0.01, with z along the axis of Vzz. These counts move charge from anions to cations, so they compare only between sites with like neighbours, and to about 0.03 electron. A positive imbalance makes Vzz more positive, but uneven p orbitals, which aren't counted, often outweigh it.", "At Sr, Al1, Al2, Al3, Al4 and Al5, a coarser mesh of k-points may change the gradient by up to a quarter, or by 0.04 × 10²¹ V/m² where it is small.", "Where the asymmetry is near 1, Vzz's sign and axis say little."]}, "run_times": {"this_property": ["r²SCAN single point with electric field gradients (10 atoms, 1,960 k-points): 14 s on 16 vCPUs (AMD EPYC).", "r²SCAN single point with electric field gradients (10 atoms, 864 k-points): 25 s on 4 vCPUs (AMD EPYC).", "r²SCAN single point (10 atoms, 384 k-points): 22 s on 4 vCPUs (AMD EPYC).", "Together these used 6.9 vCPU-minutes."]}}